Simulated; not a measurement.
{"formula": "Ta3B2", "space_group": "P4/mbm", "property": "surface energy and work function", "of": {"face": "(1 1 0)", "terminations": ["half a plane of Ta, with 2 Ta at 0.64 Å beneath it as cut", "half a plane of Ta, with B at 0.60 Å beneath it as cut"]}, "method": {"name": "r²SCAN on a slab", "program": "dft", "known_error": "In our r²SCAN tests, work functions were 0.2 eV too low on average and up to 0.7 (37 faces of 16 crystals), and five elements' mean surface energies within 21% of measurement; compounds' are untested."}, "notes": ["The surface stress is rough: in our test on one face of a metal, it went from 0.8 to 1.9 N/m with the mesh and the thickness.", "The cut leaves half of one plane on each side, and a face that ends in a whole plane can have very different values.", "The cut breaks 36.5 Ta–Ta (2.81 to 3.22 Å) and 31.3 Ta–B (2.45 to 2.51 Å) bonds per nm², for the two new faces together.", "The slab's two sides differ, so its energy and stress are their means, and any pair of numbers is in the order of the terminations.", "The slab is bare and stoichiometric. A learned potential (PET-OMat) chose its cut and starting positions, from which r²SCAN relaxed it, with its middle held. A reconstruction may have been missed, and no other thickness was tried.", "The values leave out spin–orbit coupling."], "values": {"mean_surface_energy_J_per_m2": 3.76, "work_function_eV": [4.28, 4.31], "mean_tensile_surface_stress_averaged_over_directions_N_per_m": 4.0, "outer_atoms_move_out_from_slab_middle_A": [{"Ta": -0.19}, {"Ta": -0.29}]}, "structure": {"cell": {"a": 6.183, "c": 3.289}, "sites": [["Ta", "2a", 0, 0, 0], ["Ta", "4h", 0.177, 0.677, 0.5], ["B", "4g", 0.3915, 0.8915, 0]], "relaxed_in": "r²SCAN", "starting_structure": "a calculated one from the Materials Project", "slab": {"atoms": 60, "thickness_A": 13.1, "surface_cell": {"a": 3.29, "b": 17.49, "gamma": 90.0}}}, "ground_state": {"method": "r²SCAN", "program": "dft", "energy_above_hull_meV_per_atom": 0, "magnetic_order": "none"}, "notes_on_the_results": {"notes": ["Another cut of this face gives 3.57 J/m², as the mean of its two sides."]}, "run_times": {"this_property": ["The learned potential PET-OMat, first guess at the structure, which DFT may not use (10 atoms): 9 s on 4 vCPUs (AMD EPYC).", "The learned potential PET-OMat, screening and relaxations of candidate slabs, 4 runs (at most 112 atoms): from 30 s (1 face) to 3.0 min (11 faces) on 16 vCPUs, summing to 4.9 min.", "r²SCAN relaxation in a fixed cell, 4 runs (cell with vacuum): from 3.0 min (30 atoms, 66 k-points, 5 steps) to 18 min (60 atoms, 33 k-points, 7 steps) on 16 vCPUs, summing to 29 min.", "r²SCAN single point, 8 runs: from 10 s (10 atoms, 1,683 k-points) to 6.0 min (60 atoms, 68 k-points, cell with vacuum) on 16 vCPUs, summing to 11 min.", "Together these used 12 vCPU-hours.", "These runs were for 4 cuts of its faces together."]}}